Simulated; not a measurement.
{"formula": "Sc2MgSi2", "space_group": "P4/mbm", "property": "orbital make-up of the electronic states", "method": {"name": "r²SCAN, with Löwdin's projections of the states", "program": "our DFT code", "known_error": "In our tests on 61 crystals, our DFT code and VASP agreed within 0.05 eV on a centre and 1 point on a share nine times in ten, but another choice of orbitals often changes a share by 10 to 60% of itself, and typically moves a centre by 0.1 eV, or by 0.3 for an early metal's d and 0.7 for a metal's p."}, "notes": ["Our DFT code projects the states on free atoms' orbitals, made orthogonal by Löwdin's method, and our own script averages over energy, so counts and shares are approximate.", "A shell's centre is the mean energy of the middle 80% of its filled states, over all its element's atoms, and its marks are the means around their 10% and 90% points. Its count includes its share of the bonds, so a formally empty shell has one too.", "Energies are from the Fermi level, and states are counted down to −17 eV. A shell may have gaps between its marks, so its centre is a mean and needn't be a level. Weight in a distant band can pull a mark far out, and the centre too.", "Densities of states are of both spins, and are converged to about 5%, except beside narrow peaks and in dips. Those at the Fermi level are averaged over about 0.1 eV, so beside a steep edge they take in its tail.", "The rest of the states lies in shells that aren't named, such as most elements' outer s, or in no orbital, as between the atoms. Most metals' empty p shells aren't projected on, so their neighbours' counts and shares take in part of that weight.", "The d shell of Sc is wide enough to take in part of the neighbours' states, so its weight in the filled states and at the Fermi level can be too high."], "structure": {"cell": {"a": 6.882, "c": 3.935}, "sites": [["Sc", "4g", 0.1772, 0.6772, 0], ["Mg", "2b", 0, 0, 0.5], ["Si", "4h", 0.3795, 0.8795, 0.5]], "relaxed_in": "r²SCAN", "starting_structure": "a calculated one, made by putting other elements into a structure from the Materials Project or the Crystallography Open Database and relaxing it with the learned potential PET-OMat"}, "values": {"filled_shells": {"Sc 3d": {"electrons_per_atom": 2.0, "centre_eV": -1.81, "lower_mark_eV": -5.6, "upper_mark_eV": -0.4}, "Si 3p": {"electrons_per_atom": 3.4, "centre_eV": -2.97, "lower_mark_eV": -5.9, "upper_mark_eV": -1.1}}, "states_at_the_fermi_level_per_eV_per_atom": 0.31, "mean_states_per_eV_per_atom_in_ranges_from_the_fermi_level": {"−1.5 to 0 eV": 0.47, "−0.3 to 0 eV": 0.32, "0 to 0.3 eV": 0.3, "0 to 1.5 eV": 0.65}, "shares_at_the_fermi_level_percent": {"Sc 3d": 67, "Si 3p": 20, "the rest": 12}, "states_at_the_fermi_level_per_eV_per_atom_of_its_element": {"Sc 3d": 0.52, "Si 3p": 0.16}}, "ground_state": {"method": "r²SCAN", "program": "our DFT code", "energy_above_hull_meV_per_atom": 0, "magnetic_order": "none"}, "notes_on_the_results": {"notes": ["Within 1.5 eV of the Fermi level the density of states, per eV and atom and averaged over about 0.1 eV, is highest (1.27) at +1.40 eV. Within 1.5 eV of the Fermi level it is lowest (0.29) at +0.35 eV."]}, "run_times": {"this_property": ["Our DFT code, r²SCAN single point with density of states (10 atoms, 225 k-points, 1,700-point k-mesh for the density of states): 16 s on 16 vCPUs (AMD EPYC)."]}}